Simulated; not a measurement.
{"formula": "La2TiPd4Sb3", "space_group": "P-4m2", "property": "magnetic ground state among collinear orders", "method": {"name": "r²SCAN", "program": "dft", "known_error": "On metals with no moment on V to Ni or in an f shell in our tests, it told rightly whether a magnet has a net moment or is an antiferromagnet in 4 of 7, gave moments to 7 of 18 that have no magnetic order, and made weak magnets' moments several times too large. Its competing phases and elements may have used any of our builds. Put on one zero, their energies agreed within 0.13 meV per atom in nine of ten, but about one magnetic run in fifty ended in another state."}, "notes": ["The moments are spins alone, and a site's is that within a sphere whose radius is about 0.4 of its atom's shortest bond.", "A label such as Pd3 counts that element's sites, in the structure's order.", "The values with spin–orbit coupling rest on a further run, with no atom moved and the spins started along c. All the others leave it out.", "r²SCAN can give a metal moments that are too large, or that the real one lacks, and can choose the wrong order."], "caution": "Some of these results are doubtful; see the notes after them.", "structure": {"cell": {"a": 4.493, "c": 10.977}, "sites": [["La", "2g", 0, 0.5, 0.2633], ["Ti", "1a", 0, 0, 0], ["Pd", "1c", 0.5, 0.5, 0.5], ["Pd", "1d", 0, 0, 0.5], ["Pd", "2g", 0, 0.5, 0.8739], ["Sb", "1b", 0.5, 0.5, 0], ["Sb", "2g", 0, 0.5, 0.6342]], "relaxed_in": "r²SCAN", "starting_structure": "a calculated one from the Alexandria database"}, "values": {"magnetic_order": "ferromagnetic", "kind_of_order_is_decided_in_this_method": true, "net_moment_μB_per_formula_unit": 1.16, "magnetisation_T": 0.061, "site_moments_μB": {"La": 0.04, "Ti": 0.8, "Pd3": -0.05}, "spin_polarisation_at_fermi_level_percent": -3, "with_spin_orbit": {"sizes_of_spin_moments_μB": {"Ti": 0.8}, "net_spin_moment_μB_per_formula_unit": 1.15}, "without_it_on_the_same_k_points": {"sizes_of_spin_moments_μB": {"Ti": 0.8}, "net_spin_moment_μB_per_formula_unit": 1.16}, "list_of_orders": [{"order": "parallel spins", "energy_meV_per_magnetic_atom": 0}, {"order": "spins opposed in none of the Ti–Ti pairs at 4.49 Å and all at 10.98 Å", "energy_meV_per_magnetic_atom": 13.0}, {"order": "spins opposed in half of the Ti–Ti pairs at 4.49 Å and all at 10.98 Å", "energy_meV_per_magnetic_atom": 19.4}, {"order": "spins opposed in 1/4 of the Ti–Ti pairs at 4.49 Å and none at 10.98 Å", "energy_meV_per_magnetic_atom": 21}, {"order": "spins opposed in all of the Ti–Ti pairs at 4.49 Å and none at 10.98 Å", "energy_meV_per_magnetic_atom": 38}]}, "ground_state": {"method": "r²SCAN", "program": "dft", "energy_above_hull_meV_per_atom": 93}, "notes_on_the_results": {"notes": ["By their coarse meshes of k-points, the list's energies can be several meV off.", "The polarisation is averaged over about 0.1 eV, and is negative since it favours the minority spin.", "This is the lowest state found from eight collinear starts. The list's distances and energies, per Ti, are from rougher runs with fewer k-points, on the structure relaxed from parallel spins. With the two compared states relaxed and with the full k-points, the best other state lies 17.8 meV per Ti higher. The list leaves out further states, from +26 up."]}}